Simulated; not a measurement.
{"formula": "Y3Mg3Rh2Zn", "space_group": "P-62m", "property": "relaxed structure and formation energy", "method": {"name": "r²SCAN", "program": "dft", "known_error": "On alloys and other crystals with few anions or none in our tests, it missed measured formation enthalpies by 0.05 eV per atom and volumes by 1.5% on average. Its competing phases and elements may have used any of our builds. Put on one zero, their energies agreed within 0.13 meV per atom in nine of ten, but about one magnetic run in fifty ended in another state."}, "notes": ["A learned potential took the relaxation's first steps, and DFT finished it. No distortion of lower symmetry was looked for, except any that an order of spins or orbitals brings, so the crystal may be unstable against one.", "The hull is built from a list of measured and predicted phases of these elements, in the same method. Most of those were relaxed by a learned potential and then loosely by DFT, which in a few left the potential's cell as it was.", "In our tests the cohesive energies of 22 transition metals missed by 0.4 eV per atom on average, and a compound carries its elements' errors in proportion.", "The states at the Fermi level are averaged over about 0.1 eV.", "The formation energy is relative to hcp Y (ferromagnetic in r²SCAN, unlike the real metal; the moments lower that metal by about 40 meV per Y atom), hcp Mg, fcc Rh and hcp Zn.", "Our list of phases has no other structure of this formula, so none was compared."], "values": {"formation_energy_eV_per_atom": -0.518, "energy_above_hull_meV_per_atom": 30, "cohesive_energy_eV_per_atom": 3.83, "band_gap_eV": 0.0, "states_at_fermi_level_per_eV_per_atom": 0.6, "unenhanced_sommerfeld_coefficient_mJ_per_K2_per_mol_of_atoms": 1.41, "density_g_per_cm3": 5.34, "volume_Å3_per_atom": 21.11, "magnetic_order": "none", "dimensions_of_bonding": 3, "is_polar": false, "nearest_neighbours_Å": {"Mg–Zn": 2.73, "Mg–Rh": 2.82, "Y–Rh": 2.99}, "neighbours": {"Y": "4 Rh at 2.99 Å, 1 Zn at 3.09 Å and 6 Mg (2 at 3.17 and 4 at 3.37 Å)", "Mg": "2 Zn at 2.73 Å, 2 Rh at 2.82 Å, 2 Mg at 3.17 Å and 6 Y (2 at 3.17 and 4 at 3.37 Å)", "Rh": "3 Mg at 2.82 Å and 6 Y at 2.99 Å", "Zn": "6 Mg at 2.73 Å and 3 Y at 3.09 Å"}, "shortest_distances_of_other_pairs_Å": {"Y–Y": 3.82}, "lowest_mixture_of_other_formulas": [{"formula": "YMgRh", "space_group": "Pnma", "share_of_atoms": 0.667, "formation_energy_eV_per_atom": -0.664, "structure_is_by_analogy": true}, {"formula": "YMgZn", "space_group": "P-62m", "share_of_atoms": 0.333, "formation_energy_eV_per_atom": -0.317, "structure_is_from": "the Materials Project"}], "energy_above_that_mixture_meV_per_atom": 30}, "structure": {"cell": {"a": 7.369, "c": 4.041}, "sites": [["Y", "3f", 0.4195, 0, 0], ["Mg", "3g", 0.7516, 0, 0.5], ["Rh", "2d", "1/3", "2/3", 0.5], ["Zn", "1a", 0, 0, 0]], "relaxed_in": "r²SCAN", "before_relaxation": {"source": "a calculated one from the Open Quantum Materials Database", "space_group": "P-62m", "cell": {"a": 7.406, "c": 4.045}, "sites": [["Y", "3f", 0.4179, 0, 0], ["Mg", "3g", 0.7492, 0, 0.5], ["Rh", "2d", "1/3", "2/3", 0.5], ["Zn", "1a", 0, 0, 0]]}}, "notes_on_the_results": {"notes": ["No lower state came from starting with parallel or opposed spins."]}, "run_times": {"relaxation_and_ground_state": ["The learned potential PET-MAD, first guess at the structure, which DFT may not use (9 atoms): 12 s on 4 vCPUs (AMD EPYC).", "r²SCAN single point, 11 runs: from 12 s (9 atoms, 225 k-points, light settings) to 40 s (18 atoms, 5×5×5 k-mesh, spin-polarised, light settings) on 4 vCPUs (AMD EPYC), summing to 3.7 min.", "r²SCAN single point, 3 runs (18 atoms, spin-polarised, light settings): from 27 s (180 k-points) to 39 s (162 k-points) on 16 vCPUs (AMD EPYC), summing to 94 s.", "r²SCAN relaxation (9 atoms, 225 k-points, 5 steps): 19 s on 4 vCPUs (AMD EPYC).", "r²SCAN relaxation (9 atoms, 637 k-points, 6 steps): 16 s on 16 vCPUs (AMD EPYC).", "r²SCAN single point with band energies (9 atoms, 270 k-points, bands at 120 k-points): 11 s on 16 vCPUs (AMD EPYC).", "Together these used 49 vCPU-minutes."]}}